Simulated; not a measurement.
{"defect": "Ti in place of Hf", "place": "9.6 Å from the electrode's outer plane at interface 2, in the amorphous HfO₂", "stack": "amorphous HfO₂ between TiN(001) electrodes with 5.2 more O per nm²", "series": ["Ti in place of the oxide's cation, in a stack of amorphous HfO₂ between TiN(001) electrodes with 5.2 more O per nm², by its depth", "Impurities in place of the oxide's cation in the middle of the oxide, in a stack of amorphous HfO₂ between TiN(001) electrodes with 5.2 more O per nm², by the element", "Ti in place of the oxide's cation in the middle of the oxide, for amorphous HfO₂ between electrodes, by the electrode"], "model": "The clean cell has 301 atoms and an area of 116 Å², with sides of 10.8 and 10.8 Å. It repeats the electrode and the oxide with no vacuum, so it's a shorted capacitor with two interfaces, whose outer planes of metal are 20.0 Å apart. The electrode is 5 atomic planes of rock-salt TiN(001). It has r²SCAN's lattice. The oxide has 6 O atoms beyond its formula for each interface. So thin a glass lies partly in layers along the electrodes. In r²SCAN this glass's bands lie about 0.3 eV higher in its middle than near its faces, which a charged defect feels, and which the given edges average out. The learned potential PET-MAD melted the oxide and cooled it over 19 ps to its bulk's density, with springs that kept the electrode whole and the layers from mixing. r²SCAN took the lowest of 3 such stacks, tried 14 local disturbances on it (none of the last round lowered it by over 0.06 eV), and relaxed its atoms and period. It is one model, and a real interface has many structures. A barrier comes from a straight line through the oxide's inner potentials, extended towards the metal, though in a glass they can bend. ", "method": "Plane-wave PAW DFT, with waves that fade out about a cutoff of 510 eV and end at 561, a shifted 2×2×1 k-mesh and 0.2 eV of Gaussian smearing, extrapolated to none. The meta-GGA r²SCAN and the screened hybrid HSE06 each relaxed all the atoms, and the meta-GGA LAK is a single point on r²SCAN's structures. Each functional's last run had a search for lower electronic states, and a free spin unless a note says otherwise. A hybrid gives the oxide the widest gap of these, and is the least suited to the metal. The learned potential PET-MAD relaxed 13 starts at this site. r²SCAN relaxed 3 of the resulting forms, and then the lowest with its ions moved as for a higher and a lower charge. HSE06 began from r²SCAN's lowest, from any near rival of another charge, and with those moves if a level lay near the Fermi level. Before r²SCAN's lowest form was chosen, another learned potential relaxed 64 distortions of the best so far, and r²SCAN relaxed 1 of the new forms that it gave. The lattice is the clean stack's. Every formation energy includes r²SCAN's step to a 4×4×1 mesh, which is −0.00 eV. The oxide's band edges are its bulk's in the same functional, lined up by the potential at its inner atoms. A glass's lie in the tails of its bands. The cell is neutral, so any charge on the defect comes from the electrodes, whose Fermi level sets it. Every value is for this cell's 8.6 × 10¹³ defects per cm², with no correction to a lone defect. Inside the oxide that density favours smaller charges, lowers a positive defect's levels and raises a negative one's. No value has vibrations or temperature.", "known_errors": "Against 10 measured barriers for electrons, in stacks with stoichiometric interfaces, HSE06 was 1.34 eV off on average (42% of their size), mostly too low. That failed our check, as it did no better between like cases than predicting no change. Against 8 measured barriers for electrons, in stacks with oxidised interfaces, HSE06 was 0.80 eV off on average (25% of their size), mostly too low. That failed our check, as it did no better between like cases than predicting no change. A defect's shift of the barrier had the measured sign in 9 of 9 cases in HSE06, as a median over sites, though 7 of those medians were under 0.1 eV. No formation energy or size of a shift was checked. Where this model's barriers differ from a real gate's, a defect inside the oxide can take another charge there, and its energy differs by about its charge times that. In r²SCAN, doubling the cell's area (at one k-point) lowered the formation energies of charged defects inside the oxide by 0.07 to 0.21 eV in HfO₂ (four cases, averaging 3.5% of their mean size) and by 0.4 to 0.5 eV in SiO₂ (three, 23%). It moved two in amorphous Al₂O₃ by −0.1 and +0.7 eV, the second of which had rebuilt the small cell's glass, and two at an interface by up to 0.06 eV. A harder search, from other random starts, agreed within 0.02 eV in 22 of 23 sampled cases, and lowered one O vacancy in a glass by 1.4 eV (23%). Both used only PET-MAD. Further starts from another learned potential lowered 5 of 50 cases by over 0.1 eV, by a median of 0.4 eV (19%) and up to 4.8, and the method says whether this case had those. No search annealed, so a lower form can still be missed, above all in a glass.", "conventions": "A formation energy exchanges atoms with hcp Ti and hcp Hf. A solid element has its r²SCAN structure and no spin, and a hybrid's energy for a metal is a doubtful zero. Edges and peaks count from the Fermi level, and the near atoms' places from the defect, with z rising through the oxide from interface 1 to 2. The barrier runs from the Fermi level to the oxide's conduction edge, and HSE06's is for its own relaxed stack. The bands' shift fades towards a far electrode because the two are shorted. A peak is one in the density of Kohn–Sham states on the oxide's atoms near the defect, between −5 and +2.8 eV, and isn't a charge transition level. An orbital of both spins that lay wholly on those atoms would count as two states. The defect's charge state counts from the clean site, and is inferred from the count of electrons, the spin and the electrode's gain of Bader electrons, where those agree. Other charge states are given if they were found within 0.7 eV in r²SCAN, or 0.35 in HSE06. The electrode's gain is a tenth to four fifths of the charge, since the oxide's polarisation offsets part of it, and its outer layer can take part.", "the_site_in_the_clean_stack_in_r²SCAN": [{"atom": "Hf195", "bonds_angstrom": ["O 2.03", "O 2.07", "O 2.10", "O 2.11", "O 2.16", "O 2.33", "O 2.63"], "bader_charge": 2.71}], "formation_energy_eV": {"HSE06": 1.52, "r²SCAN": 1.62}, "inferred_charge_state": {"HSE06": "0", "r²SCAN": "0"}, "electron_barrier_of_the_clean_interface_eV": {"HSE06": 2.9, "LAK": 2.66, "r²SCAN": 2.6}, "agreement_of_the_functionals": {"formation_energy": "the same sign in all, with a spread of 0.19 eV, or 12% of its mean size"}, "relaxed_structure": {"HSE06": {"bonds_angstrom": {"Ti302": {"O190": 1.84, "O231": 1.86, "O229": 1.96, "O148": 2.08, "O155": 2.12, "O242": 2.16}}, "largest_move_of_a_host_atom_angstrom": {"within 5 Å": 0.21, "beyond": 0.11}, "near_atoms_angstrom": {"Ti302": [0.0, 0.0, 0.0], "O190": [0.5, -0.07, -1.77], "O231": [0.68, -1.69, 0.39], "O229": [1.52, 0.9, 0.86], "O148": [-1.67, 1.04, -0.67], "O155": [-1.31, -0.56, 1.56], "O242": [-1.55, -1.33, -0.7], "Hf240": [-3.07, -0.07, 0.54], "Hf144": [-1.15, -2.77, 0.85], "O243": [-0.46, 3.01, 0.86], "Hf267": [-1.32, -1.1, -2.68], "O249": [1.53, 2.52, -1.56], "Hf150": [2.16, 0.92, -2.5], "O186": [-0.21, 1.6, 3.07], "O258": [1.32, -1.3, 3.0], "Hf137": [1.44, 2.7, 2.02], "O138": [3.51, 0.2, -1.17]}}, "r²SCAN": {"bonds_angstrom": {"Ti302": {"O190": 1.86, "O231": 1.89, "O229": 1.96, "O148": 2.07, "O155": 2.11, "O242": 2.18}}, "largest_move_of_a_host_atom_angstrom": {"within 5 Å": 0.23, "beyond": 0.12}}, "r²SCAN's other form, which is the lowest in LAK": {"place": "9.9 Å from the electrode's outer plane at interface 2, in the amorphous HfO₂", "bonds_angstrom": {"Ti302": {"O243": 1.81, "O249": 1.88, "O229": 1.9, "O190": 1.98, "O148": 2.01}}, "new_bonds_between_host_atoms_angstrom": {"O152–Hf256": 2.77, "O153–Hf168": 2.45, "O166–Hf168": 2.71, "Hf168–O259": 2.27, "O183–Hf273": 2.44, "Hf208–O231": 2.29}, "broken_bonds_angstrom": {"O152–Hf218": 3.11, "Hf168–O243": 3.17}, "largest_move_of_a_host_atom_angstrom": {"within 5 Å": 0.74, "beyond": 0.29}}}, "other_minima_without_the_electronic_search": {"HSE06": [{"eV_higher": 0.18, "bonded_to": "five O"}], "r²SCAN": [{"eV_higher": 0.09, "bonded_to": "five O"}]}, "electrons": {"HSE06": {"oxide_edges_nearest_the_defect_in_the_clean_stack_eV": {"valence": -2.75, "conduction": 2.8}, "those_edges_as_the_layer_of_defects_shifts_them_eV": {"valence": -2.77, "conduction": 2.78}, "peaks_that_it_adds_in_that_gap": [{"eV": -2.62, "state": "filled", "states_on_the_near_atoms": 0.5, "mostly_on": ["O243", "O186", "O249"]}, {"eV": 2.02, "state": "empty", "states_on_the_near_atoms": 5.6, "mostly_on": ["Ti302"]}], "bader_electrons_gained_by_the_electrode": -0.01, "bader_charges": {"Ti302": 2.41, "O190": -1.29, "O231": -1.28, "O229": -1.34, "O148": -1.33, "O155": -1.36, "O242": -1.34}, "their_changes_from_the_clean_stack": {"O190": 0.08, "O231": 0.08, "O229": 0.03, "O148": 0.03, "O155": 0.02, "O242": 0.02}, "spin_on_the_near_atoms_muB": 0.0, "shift_of_the_oxide's_bands_eV_by_distance_from_that_interface": {"4 Å": 0.0, "7 Å": -0.01, "10 Å": -0.02, "13 Å": -0.01, "16 Å": -0.01}}, "LAK": {"oxide_edges_nearest_the_defect_in_the_clean_stack_eV": {"valence": -2.03, "conduction": 2.55}, "those_edges_as_the_layer_of_defects_shifts_them_eV": {"valence": -1.92, "conduction": 2.66}, "peaks_that_it_adds_in_that_gap": [{"eV": 1.77, "state": "empty", "states_on_the_near_atoms": 5.5, "mostly_on": ["Ti302"]}, {"eV": 2.58, "state": "empty", "states_on_the_near_atoms": 1.4, "mostly_on": ["Ti302"]}], "bader_electrons_gained_by_the_electrode": -0.04, "bader_charges": {"Ti302": 2.34, "O243": -1.23, "O249": -1.3, "O229": -1.31, "O190": -1.33, "O148": -1.35}, "their_changes_from_the_clean_stack": {"O243": 0.11, "O249": 0.05, "O229": 0.06, "O190": 0.04, "O148": 0.01}, "spin_on_the_near_atoms_muB": 0.0, "shift_of_the_oxide's_bands_eV_by_distance_from_that_interface": {"4 Å": -0.03, "7 Å": 0.14, "10 Å": 0.11, "13 Å": -0.03, "16 Å": -0.02}}, "r²SCAN": {"oxide_edges_nearest_the_defect_in_the_clean_stack_eV": {"valence": -1.95, "conduction": 2.5}, "those_edges_as_the_layer_of_defects_shifts_them_eV": {"valence": -1.96, "conduction": 2.48}, "peaks_that_it_adds_in_that_gap": [{"eV": 1.46, "state": "empty", "states_on_the_near_atoms": 5.6, "mostly_on": ["Ti302"]}], "bader_electrons_gained_by_the_electrode": 0.0, "bader_charges": {"Ti302": 2.33, "O190": -1.26, "O231": -1.26, "O229": -1.31, "O148": -1.3, "O155": -1.34, "O242": -1.31}, "their_changes_from_the_clean_stack": {"O190": 0.08, "O231": 0.08, "O229": 0.04, "O148": 0.03, "O155": 0.03, "O242": 0.02}, "spin_on_the_near_atoms_muB": 0.0, "shift_of_the_oxide's_bands_eV_by_distance_from_that_interface": {"4 Å": 0.0, "7 Å": -0.01, "10 Å": -0.01, "13 Å": -0.01, "16 Å": -0.01}}}, "run_times": ["search of the defect's forms with the learned potential PET-MAD (301 atoms): 189 s on 16 vCPUs (Intel Xeon).", "relaxation with r²SCAN (301 atoms): 154 s on 16 vCPUs (AMD EPYC).", "single point with r²SCAN, 5 runs (301 atoms): 286 to 1,261 s each on 32 vCPUs (AMD EPYC, Intel Xeon).", "relaxation with r²SCAN, 6 runs (301 atoms): 465 to 2,740 s each on 32 vCPUs (AMD EPYC, Intel Xeon).", "relaxations with a learned potential, and not DFT (301 atoms): 11 s on one shared H100.", "single point with HSE06, 2 runs (301 atoms): 248 to 254 s each on one H200.", "relaxation with HSE06 (301 atoms): 49 s on one H200.", "relaxation with HSE06, 3 runs (301 atoms): 2,486 to 5,517 s each on 60 vCPUs (Intel Xeon).", "relaxation with HSE06 (301 atoms): 39 s on one H100.", "single point with HSE06 (301 atoms): 278 s on one H100.", "single point with LAK, 3 runs (301 atoms): 704 to 1,742 s each on 32 vCPUs (AMD EPYC)."]}